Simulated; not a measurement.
{"formula": "Rb2LaPaSe4", "space_group": "P2/m", "property": "electric field gradients and quadrupole couplings", "method": {"name": "r²SCAN+rVV10", "program": "dft", "known_error": "In our tests on 74 crystals, none a known magnet or with a U, 83 quadrupole couplings lay typically 10% from the measured ones, but small ones can be far off, and in four salts with nearly degenerate d orbitals Fe's Mössbauer splittings were mostly 1.6 to 3 times too large."}, "notes": ["The gradients are for atoms at rest. Vzz is the tensor's principal value of largest size. A coupling is the size of eQVzz/h, for the isotope's tabulated quadrupole moment Q (Stone, IAEA, INDC(NDS)-0833, 2021). A site's number counts its element's sites in the structure's order.", "Spin–orbit coupling is left out, which can move the gradients at and beside Pa. In our tests it moved some heavy elements' by next to nothing, and Bi's in Bi₂Se₃ by over half.", "The gradients are those of the magnetic state, whose order, uneven filling of the orbitals or slight distortion can give a site a gradient or an asymmetry that the structure's symmetry forbids. Where it makes a site's atoms differ, the largest is given. An NQR line leaves out the hyperfine field of that order, which would split it.", "The remaining notes are on the crystal's structure and ground state.", "Few compounds of Pa have been made, so a missing competing phase is likelier than usual.", "A partly filled 5f shell has several states in r²SCAN, and a calculation can end in one that is up to 0.1 eV per atom above the lowest, with another gap and another ranking of the magnetic orders.", "r²SCAN puts the filled 5f levels of protactinium too high and the empty ones too low, which can close a gap.", "r²SCAN+rVV10 can give a metal moments that are too large, or that the real one lacks, and can choose the wrong order."], "caution": "Some of these results are doubtful; see the notes after them.", "values": {"sites": {"Rb1": {"Vzz_1e21_V_per_m2": -4.08, "asymmetry": 0.12, "isotope": "87Rb", "quadrupole_coupling_size_MHz": 13.2, "highest_NQR_line_MHz": 6.61}, "Rb2": {"Vzz_1e21_V_per_m2": -4.57, "asymmetry": 0.14, "isotope": "87Rb", "quadrupole_coupling_size_MHz": 14.7, "highest_NQR_line_MHz": 7.39}, "La": {"Vzz_1e21_V_per_m2": 4.14, "asymmetry": 0.31, "Vzz_axis": "at 64° to its shortest bond (to Se)", "isotope": "139La", "quadrupole_coupling_size_MHz": 20.6, "highest_NQR_line_MHz": 4.37}, "Pa": {"Vzz_1e21_V_per_m2": null}, "Se1": {"Vzz_1e21_V_per_m2": -1.38, "asymmetry": 0.73}, "Se2": {"Vzz_1e21_V_per_m2": 0.6, "asymmetry": 0.87}}}, "structure": {"cell": {"a": 7.546, "b": 4.325, "c": 8.319, "beta": 107.45}, "sites": [["Rb", "1a", 0, 0, 0], ["Rb", "1e", 0.5, 0.5, 0], ["La", "1f", 0, 0.5, 0.5], ["Pa", "1g", 0.5, 0, 0.5], ["Se", "2m", 0.2443, 0, 0.7067], ["Se", "2n", 0.2729, 0.5, 0.2964]], "relaxed_in": "r²SCAN+rVV10", "starting_structure": "a calculated one from the Alexandria database"}, "ground_state": {"method": "r²SCAN+rVV10", "program": "dft", "energy_above_hull_meV_per_atom": 29, "magnetic_order": "antiferromagnetic", "kind_of_order_is_decided_in_this_method": false}, "notes_on_the_results": {"notes": ["In 10²¹ V/m², Vzz comes out as +10.4 (asymmetry 0.35) at Pa. That isn't given as a value, since the f shell may be partly filled, and this calculation can't be relied on for which of its orbitals are filled.", "At Rb1, Rb2, Se1 and Se2, a coarser mesh of k-points may change the gradient by up to a quarter, or by 0.04 × 10²¹ V/m² where it is small.", "Where the asymmetry is near 1, Vzz's sign and axis say little.", "The remaining notes are on the crystal's structure and ground state.", "The ground state's moments on protactinium are the spins alone, without the orbital moments that spin–orbit coupling brings. The real moments on protactinium, and their order, may be quite different, or they may vanish.", "The magnetic order is undecided, since the lowest states are too close to rank with confidence.", "Spin–orbit coupling takes the ground state's density of states at the Fermi level from 0.39 to 0.53 per eV per atom."]}, "run_times": {"this_property": ["r²SCAN+rVV10 single point with electric field gradients, 2 runs (16 atoms, spin-polarised): 2.9 min (168 k-points) and 5.0 min (384 k-points) on 16 vCPUs (Intel Xeon)."]}}